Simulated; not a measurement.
{"formula": "WZnAl2", "space_group": "I4/mmm", "property": "relaxed structure and formation energy", "method": {"name": "r²SCAN", "program": "our DFT code", "known_error": "On alloys and other crystals with few anions or none in our tests, it missed measured formation enthalpies by 0.05 eV per atom and volumes by 1.5% on average. Its competing phases and elements may have used any of our builds. Put on one zero, their energies agreed within 0.13 meV per atom in nine of ten, but about one magnetic run in fifty ended in another state."}, "notes": ["A learned potential took the relaxation's first steps, and DFT finished it. No distortion of lower symmetry was looked for, except any that an order of spins or orbitals brings, so the crystal may be unstable against one.", "The values with spin–orbit coupling rest on a further run, with no atom moved. All the others leave it out. In our tests on six compounds, our DFT code and VASP differed by 0.01 eV per atom on average in the coupling's effect on the formation energy.", "The hull is built from a list of measured and predicted phases of these elements, in the same method. Most of those were relaxed by a learned potential and then loosely by DFT, which in a few left the potential's cell as it was.", "In our tests the cohesive energies of 22 transition metals missed by 0.4 eV per atom on average, and a compound carries its elements' errors in proportion.", "The states at the Fermi level are averaged over about 0.1 eV.", "The formation energy is relative to bcc W, hcp Zn and fcc Al.", "Our list of phases has no other structure of this formula, so none was compared."], "structure": {"cell": {"a": 3.764, "c": 8.237}, "sites": [["W", "2a", 0, 0, 0], ["Zn", "2b", 0, 0, 0.5], ["Al", "4d", 0, 0.5, 0.25]], "relaxed_in": "r²SCAN", "before_relaxation": {"source": "a calculated one from the Alexandria database", "space_group": "I4/mmm", "cell": {"a": 3.793, "c": 8.302}, "sites": [["W", "2a", 0, 0, 0], ["Zn", "2b", 0, 0, 0.5], ["Al", "4d", 0, 0.5, 0.25]]}}, "values": {"formation_energy_eV_per_atom": -0.155, "energy_above_hull_meV_per_atom": 0, "cohesive_energy_eV_per_atom": 4.31, "band_gap_eV": 0.0, "states_at_fermi_level_per_eV_per_atom": 0.07, "unenhanced_sommerfeld_coefficient_mJ_per_K2_per_mol_of_atoms": 0.15, "density_g_per_cm3": 8.63, "volume_Å3_per_atom": 14.59, "magnetic_order": "none", "formation_energy_with_spin_orbit_eV_per_atom": -0.14, "band_gap_with_spin_orbit_eV": 0.0, "states_at_fermi_level_with_spin_orbit_per_eV_per_atom": 0.06, "dimensions_of_bonding": 3, "is_polar": false, "nearest_neighbours_Å": {"Al–Al": 2.66, "W–Zn": 2.66}, "neighbours": {"W": "4 Zn at 2.66 Å and 8 Al at 2.79 Å [cuboctahedron]", "Zn": "4 W at 2.66 Å and 8 Al at 2.79 Å [cuboctahedron]", "Al": "4 Al at 2.66 Å, 4 W at 2.79 Å and 4 Zn at 2.79 Å [cuboctahedron]"}, "shortest_distances_of_other_pairs_Å": {"W–W": 3.76, "Zn–Zn": 3.76}, "lowest_mixture_of_other_formulas": [{"formula": "W3Al8", "space_group": "C2/m", "share_of_atoms": 0.655, "formation_energy_eV_per_atom": -0.2, "structure_is_by_analogy": true}, {"formula": "Zn", "share_of_atoms": 0.25}, {"formula": "W3Al", "space_group": "Pm-3n", "share_of_atoms": 0.095, "formation_energy_eV_per_atom": -0.082, "structure_is_by_analogy": true}], "energy_above_that_mixture_meV_per_atom": -17}, "notes_on_the_results": {"notes": ["The relaxed crystal is itself among the listed phases, one from Alexandria.", "No lower state came from starting with parallel spins.", "Its electrons could fill whole bands, but these overlap the next by at least 1.24 eV."]}, "run_times": {"relaxation_and_ground_state": ["The learned potential PET-MAD, first guess at the structure, which DFT may not use (4 atoms): 9 s on 4 vCPUs (Intel Xeon).", "Our DFT code, r²SCAN single point, 4 runs (4 atoms): from 3 s (600 k-points, light settings) to 9 s (600 k-points, spin-polarised, light settings) on 4 vCPUs, summing to 28 s.", "Our DFT code, r²SCAN relaxation, 2 runs (4 atoms, 5 steps): 5 s (600 k-points) and 17 s (3,888 k-points) on 4 vCPUs (Intel Xeon 6975P-C).", "Our DFT code, r²SCAN single point with band energies (4 atoms, 864 k-points, bands at 336 k-points): 6 s on 16 vCPUs (AMD EPYC).", "Our DFT code, r²SCAN single point with density of states (4 atoms, 3,087 k-points): 8 s on 4 vCPUs (Intel Xeon 6975P-C).", "Our DFT code, r²SCAN+SOC single point with density of states (4 atoms, 3,087 k-points): 10 s on 16 vCPUs (Intel Xeon).", "Together these used 8.7 vCPU-minutes."]}}